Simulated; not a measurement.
{"formula": "Ga7BN8", "space_group": "Cm", "property": "point defect", "of": {"defect": "interstitial H"}, "method": {"name": "DD-RSH-CAM supercell at one k-point, with the atoms relaxed from where r²SCAN left them after a search in PBEsol, and corrected for its size, with r²SCAN's changes of energy in a larger supercell of 128 atoms", "program": "VASP 6.6.1, with our DFT code for the band gap and the permittivities, and pydefect 0.10.1 for the correction", "known_error": "Hydrogen's levels were 0.13 eV from measured ones on average in eight semiconductors, though in wide gaps it came out deep where a shallow state is also seen; those tests had no larger supercell and no relaxation in the hybrid."}, "notes": ["Charges from +1 to −1 were calculated, in a supercell of 64 atoms whose images lie 9.6 Å apart. There, at one mean-value k-point, away from Γ, VASP relaxed 44 defect structures with PBEsol, and then, with r²SCAN, the best at each charge that the defect held. A relaxation stops, often at its first step in the second functional, once it is predicted to gain under 4 meV more in the first or 8 meV in the second, and that gain is counted. One that runs out of steps may have up to 50 meV left. The size correction (after Kumagai and Oba) uses a static permittivity of 10.2 to 10.7 by axis.", "Only its likeliest places were calculated, so a lower one may have been missed. Only the nearest neighbours are listed, so longer bonds may be left out.", "The remaining notes are on the crystal's structure and ground state.", "The gap in r²SCAN is typically 20 to 30% too narrow, by our tests."], "values": {"host_band_gap_eV": 3.85, "stable_charges": [1, -1], "transition_levels": [{"charges": "+1/-1", "above_valence_band_eV": 3.15, "below_conduction_band_eV": 0.69}]}, "structure": {"cell": {"a": 10.127, "b": 6.215, "c": 7.377, "beta": 133.1}, "sites": [["Ga", "2a", 0, 0, 0], ["Ga", "2a", 0.0972, 0, 0.6761], ["Ga", "2a", 0.5184, 0, 0.0025], ["Ga", "4b", 0.2661, 0.2506, 0.5136], ["Ga", "4b", 0.3446, 0.2446, 0.1737], ["B", "2a", 0.5934, 0, 0.6744], ["N", "2a", 0.3287, 0, 0.0038], ["N", "2a", 0.4301, 0, 0.6711], ["N", "2a", 0.792, 0, 0.9683], ["N", "2a", 0.9101, 0, 0.6752], ["N", "4b", 0.0777, 0.2775, 0.5267], ["N", "4b", 0.1548, 0.2452, 0.1754]], "relaxed_in": "r²SCAN", "starting_structure": "an ordered model of a disordered alloy, made by putting other elements into a structure from the Materials Project or the Crystallography Open Database and relaxing it with the learned potential PET-OMat"}, "ground_state": {"method": "r²SCAN", "program": "our DFT code", "energy_above_hull_meV_per_atom": 136, "magnetic_order": "none"}, "notes_on_the_results": {"notes": ["VASP then relaxed the perfect cell and three of the defect's structures in DD-RSH-CAM, on the same lattice. The perfect cell's atoms moved by up to 0.01 Å, which gained 0.01 eV, and the defect's structures were given the same moves beforehand. The valence-band top is the perfect cell's highest level, moved by r²SCAN's step from its k-point to the true top. The gap of 3.85 eV is DD-RSH-CAM's by our DFT code on r²SCAN's structure, plus the 0.03 eV by which relaxing widened it at the cell's k-point. DD-RSH-CAM's share of exact exchange falls from 100% at short range to 18% at long range, which is the inverse of the crystal's electronic permittivity, and is half way between at 0.3 Å.", "With r²SCAN, VASP also relaxed the states that are stable or nearly so in a larger supercell, of 128 atoms whose images lie 11.9 Å apart, and corrected them likewise. That changed their energies by +0.11 eV at +1, +0.14 eV at 0 and +0.03 eV at −1. DD-RSH-CAM wasn't run in that cell, and its energies at those charges are given the same changes.", "As the Fermi level rises through the gap, the defect's charge goes from +1 to −1. (+1/−1) lies 3.15 eV above the valence-band top and 0.69 eV below the conduction-band bottom. It takes more than one electron at once (negative U), and there the charge 0 lies 0.66 eV higher by a hydrogen-like estimate.", "Counting from the valence-band top, the study from r²SCAN's energies, in HSE06's gap of 3.4 eV, has (+1/−1) at 2.63 eV. That puts (+1/−1) 0.77 eV below HSE06's conduction-band bottom.", "At a charge of +1, it has 1 N at 1.02 Å, and one N atom has moved 0.9 Å towards it. At a charge of −1, it has 6 Ga at 2.03 to 2.31 Å and 3 N at 2.24 to 2.40 Å.", "The defect's own relaxation in DD-RSH-CAM gained 0.01 eV at +1, 0.02 eV at 0 and 0.01 eV at −1.", "From H₂ gas at 1000 K and 1 bar, whatever else that would form, H⁺ costs −1.46 eV with the Fermi level at the valence-band top."]}, "run_times": {"this_property": ["Our DFT code, r²SCAN DFPT permittivity and Born charges with their ground state (16 atoms, 100 k-points, further k-points of its own for the field's response): 20 s on 16 vCPUs (AMD EPYC).", "Our DFT code, RPA@r²SCAN dielectric matrix at one q-point with its ground state (16 atoms, 4 k-points, 707 empty bands, 150 eV screening cutoff): 18 s on 16 vCPUs (Intel Xeon).", "Our DFT code, DD-RSH-CAM single point (16 atoms, 63 k-points): 60 s on 16 vCPUs (AMD EPYC).", "Our DFT code, DD-RSH-CAM's screened stand-in single point with band energies (16 atoms, 63 k-points, bands at 2 k-points): 73 s on 16 vCPUs (AMD EPYC).", "Our DFT code, r²SCAN single point (16 atoms, 63 k-points): 9 s on 4 vCPUs (AMD EPYC 9R45).", "Our DFT code, HSE06 single point with band energies (16 atoms, 63 k-points, bands at 2 k-points): 90 s on 16 vCPUs (AMD EPYC).", "Our DFT code, r²SCAN single point with band energies (16 atoms, 108 k-points, bands at 4 k-points): 35 s on 4 vCPUs (Intel Xeon).", "Our DFT code, r²SCAN DFPT Γ-point phonons, permittivity and Born charges with their ground state (16 atoms, 100 k-points, further k-points of its own for the field's response): 64 s on 16 vCPUs (AMD EPYC).", "pydefect, finite-size charge corrections, 47 runs: 2 to 4 s each on 4 vCPUs, summing to 1.7 min.", "Its runs, timed or not, include those on the perfect crystal, and the semilocal search for the defect's structures."]}}